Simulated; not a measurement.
{"formula": "OsO2Br2", "space_group": "I4/mmm", "property": "one free layer's structure and bands, and the energy to peel it off the crystal", "method": {"name": "r²SCAN+rVV10", "program": "dft", "known_error": "Layers with moments or a Hubbard U are all but untested against measurement, and in our tests of r²SCAN+rVV10 on others its exfoliation energies lay within the wide scatter of measurements for three crystals and 35% under the one measurement for a fourth, and of gapless layers only graphene has been compared, whose work function it put 0.3 eV too low."}, "notes": ["The layer's values leave out spin–orbit coupling.", "The free layer keeps the order of spins that it has within the crystal, and no other was tried.", "Without a Hubbard U, r²SCAN can turn an insulating oxide or halide with moments into a metal, so the real layer may have a gap.", "The shortest contact between the crystal's layers is Br–Br.", "The layer was relaxed with about 14 Å of vacuum between its images, keeping its symmetry, and wasn't tested for distortions or unstable vibrations. Its cell is converged to about 0.3% by its stress, with any steps made between relaxations in fixed cells.", "The space group and the ground state are the bulk crystal's, as are the sizes of the errors in the later notes, though their warnings about the method hold for the layer too.", "The remaining notes are on the crystal's structure and ground state.", "Without a U, r²SCAN+rVV10 can turn an insulating oxide or halide with moments into a metal.", "The magnetic orders were compared without spin–orbit coupling, which is strong on Os, and can change which is lowest.", "r²SCAN+rVV10 can give a metal moments that are too large, or that the real one lacks, and can choose the wrong order."], "values": {"exfoliation_energy_meV_per_Å2": 19.3, "exfoliation_energy_meV_per_atom": 53, "layer_band_gap_eV": 0.0, "layer_states_at_fermi_level_per_eV_per_atom": 0.75, "layer_work_function_eV": 6.48, "layer_magnetic_order": "antiferromagnetic", "layer_thickness_between_outermost_nuclei_Å": 4.98, "layer_strain_when_freed_percent": 0.0, "layer_spacing_in_the_crystal_Å": 7.53, "shortest_contact_between_layers_Å": 3.65}, "structure": {"free_layer": {"layer_group_in_its_standard_setting": "p4/mmm", "cell": {"a": 5.225, "b": 5.225, "gamma": 90.0}, "columns": ["element", "x", "y", "height_Å", "moment_within_its_sphere_μB"], "atoms": [["Os", 0.0, 0.0, 0.0, -0.36], ["Os", 0.5, 0.5, 0.0, 0.36], ["O", 0.25, 0.25, 0.0, 0.0], ["O", 0.25, 0.75, 0.0, 0.0], ["O", 0.75, 0.25, 0.0, 0.0], ["O", 0.75, 0.75, 0.0, 0.0], ["Br", 0.0, 0.0, -2.488, -0.02], ["Br", 0.5, 0.5, -2.488, 0.02], ["Br", 0.0, 0.0, 2.488, -0.02], ["Br", 0.5, 0.5, 2.488, 0.02]], "relaxed_in": "r²SCAN+rVV10"}, "bulk_crystal": {"cell": {"a": 3.694, "c": 15.06}, "sites": [["Os", "2a", 0, 0, 0], ["O", "4c", 0, 0.5, 0], ["Br", "4e", 0, 0, 0.1656]], "relaxed_in": "r²SCAN+rVV10", "starting_structure": "a guess, made by putting other elements into another crystal's structure, and relaxing or resizing it with learned potentials"}}, "ground_state": {"method": "r²SCAN+rVV10", "program": "dft", "energy_above_hull_meV_per_atom": 15, "magnetic_order": "antiferromagnetic"}, "notes_on_the_results": {"notes": ["The cell given is the layer's magnetic one, with 2 times the area of its chemical cell.", "The remaining notes are on the crystal's structure and ground state.", "Spin–orbit coupling takes the ground state's largest spin moment from 0.32 to 0.13 μB."]}, "run_times": {"this_property": ["r²SCAN+rVV10 single point, 4 runs (10 atoms, spin-polarised): from 11 s (121 k-points, cell with vacuum) to 73 s (1,089 k-points) on 16 vCPUs, summing to 2.0 min.", "r²SCAN+rVV10 relaxation in a fixed cell, 2 runs (10 atoms, 121 k-points, spin-polarised, cell with vacuum, 4 steps): 16 to 19 s each on 16 vCPUs (Intel Xeon).", "r²SCAN+rVV10 single point with band energies (10 atoms, 121 k-points, bands at 62 k-points, spin-polarised, cell with vacuum): 28 s on 16 vCPUs (Intel Xeon).", "Together these used 49 vCPU-minutes."]}}